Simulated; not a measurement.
{"formula": "C14H14MnN10", "space_group": "P-1", "property": "electric field gradients and quadrupole couplings", "method": {"name": "r²SCAN+rVV10", "program": "dft", "known_error": "In our tests on 74 crystals, none a known magnet or with a U, 83 quadrupole couplings lay typically 10% from the measured ones, but small ones can be far off, and in four salts with nearly degenerate d orbitals Fe's Mössbauer splittings were mostly 1.6 to 3 times too large."}, "notes": ["The gradients are for atoms at rest. Vzz is the tensor's principal value of largest size. A coupling is the size of eQVzz/h, for the isotope's tabulated quadrupole moment Q (Stone, IAEA, INDC(NDS)-0833, 2021). A site's number counts its element's sites in the structure's order.", "The gradients are those of the magnetic state, whose order, uneven filling of the orbitals or slight distortion can give a site a gradient or an asymmetry that the structure's symmetry forbids. Where it makes a site's atoms differ, the largest is given. An NQR line leaves out the hyperfine field of that order, which would split it.", "Our tests had no ²H, and no ¹⁴N in a molecule. Where water or a CH₃, NH₃ or NH₄ group turns, a measured coupling is an average, and can be far smaller.", "The remaining notes are on the crystal's structure and ground state.", "r²SCAN makes azides too stable beside N₂. So an azide can seem stable though the real one would release energy by giving off N₂.", "Without a U, the gap in r²SCAN+rVV10 of a compound with moments on an open d shell can be several times too narrow.", "r²SCAN+rVV10 can choose the wrong magnetic order, or give one to a crystal that really has none."], "caution": "Some of these results are doubtful; see the notes after them.", "values": {"sites": {"Mn": {"Vzz_1e21_V_per_m2": -0.7, "asymmetry": 0.61, "Vzz_axis": "at 41° to its shortest bond (to N)", "isotope": "55Mn", "quadrupole_coupling_size_MHz": 5.59, "highest_NQR_line_MHz": 1.58}, "C1": {"Vzz_1e21_V_per_m2": 2.61, "asymmetry": 0.28}, "C2": {"Vzz_1e21_V_per_m2": 3.28, "asymmetry": 0.72}, "C3": {"Vzz_1e21_V_per_m2": 3.88, "asymmetry": 0.07}, "C4": {"Vzz_1e21_V_per_m2": 3.49, "asymmetry": 0.04}, "C5": {"Vzz_1e21_V_per_m2": -1.04, "asymmetry": 0.9}, "C6": {"Vzz_1e21_V_per_m2": 2.96, "asymmetry": 0.81}, "C7": {"Vzz_1e21_V_per_m2": 3.04, "asymmetry": 0.08}, "C8": {"Vzz_1e21_V_per_m2": 2.92, "asymmetry": 0.11}, "C9": {"Vzz_1e21_V_per_m2": 3.12, "asymmetry": 0.78}, "C10": {"Vzz_1e21_V_per_m2": 3.86, "asymmetry": 0.04}, "C11": {"Vzz_1e21_V_per_m2": 3.26, "asymmetry": 0.69}, "C12": {"Vzz_1e21_V_per_m2": -1.11, "asymmetry": 0.6}, "C13": {"Vzz_1e21_V_per_m2": 3.32, "asymmetry": 0.05}, "C14": {"Vzz_1e21_V_per_m2": 2.66, "asymmetry": 0.28}, "N1": {"Vzz_1e21_V_per_m2": 6.82, "asymmetry": 0.07, "isotope": "14N", "quadrupole_coupling_size_MHz": 3.37, "highest_NQR_line_MHz": 2.58}, "N2": {"Vzz_1e21_V_per_m2": -0.74, "asymmetry": 0.38, "isotope": "14N", "quadrupole_coupling_size_MHz": 0.368, "highest_NQR_line_MHz": 0.311}, "N3": {"Vzz_1e21_V_per_m2": -1.43, "asymmetry": 0.71, "isotope": "14N", "quadrupole_coupling_size_MHz": 0.708, "highest_NQR_line_MHz": 0.658}, "N4": {"Vzz_1e21_V_per_m2": -7.6, "asymmetry": 0.24, "isotope": "14N", "quadrupole_coupling_size_MHz": 3.76, "highest_NQR_line_MHz": 3.04}, "N5": {"Vzz_1e21_V_per_m2": -9.96, "asymmetry": 0.17, "isotope": "14N", "quadrupole_coupling_size_MHz": 4.92, "highest_NQR_line_MHz": 3.9}, "N6": {"Vzz_1e21_V_per_m2": -7.76, "asymmetry": 0.25, "isotope": "14N", "quadrupole_coupling_size_MHz": 3.83, "highest_NQR_line_MHz": 3.12}, "N7": {"Vzz_1e21_V_per_m2": 3.95, "asymmetry": 0.25, "isotope": "14N", "quadrupole_coupling_size_MHz": 1.95, "highest_NQR_line_MHz": 1.59}, "N8": {"Vzz_1e21_V_per_m2": -10.2, "asymmetry": 0.14, "isotope": "14N", "quadrupole_coupling_size_MHz": 5.03, "highest_NQR_line_MHz": 3.95}, "N9": {"Vzz_1e21_V_per_m2": 4.72, "asymmetry": 0.23, "isotope": "14N", "quadrupole_coupling_size_MHz": 2.33, "highest_NQR_line_MHz": 1.88}, "N10": {"Vzz_1e21_V_per_m2": -0.79, "asymmetry": 0.01, "isotope": "14N", "quadrupole_coupling_size_MHz": 0.39, "highest_NQR_line_MHz": 0.293}, "H1": {"Vzz_1e21_V_per_m2": 2.84, "asymmetry": 0.05, "isotope": "2H", "quadrupole_coupling_size_MHz": 0.196, "highest_NQR_line_MHz": 0.15}, "H2": {"Vzz_1e21_V_per_m2": 2.68, "asymmetry": 0.02, "isotope": "2H", "quadrupole_coupling_size_MHz": 0.185, "highest_NQR_line_MHz": 0.14}, "H3": {"Vzz_1e21_V_per_m2": 2.88, "asymmetry": 0.06, "isotope": "2H", "quadrupole_coupling_size_MHz": 0.199, "highest_NQR_line_MHz": 0.152}, "H4": {"Vzz_1e21_V_per_m2": 2.84, "asymmetry": 0.08, "isotope": "2H", "quadrupole_coupling_size_MHz": 0.196, "highest_NQR_line_MHz": 0.151}, "H5": {"Vzz_1e21_V_per_m2": 2.7, "asymmetry": 0.02, "isotope": "2H", "quadrupole_coupling_size_MHz": 0.187, "highest_NQR_line_MHz": 0.141}, "H6": {"Vzz_1e21_V_per_m2": 2.87, "asymmetry": 0.05, "isotope": "2H", "quadrupole_coupling_size_MHz": 0.199, "highest_NQR_line_MHz": 0.151}, "H7": {"Vzz_1e21_V_per_m2": 2.81, "asymmetry": 0.01, "isotope": "2H", "quadrupole_coupling_size_MHz": 0.194, "highest_NQR_line_MHz": 0.146}, "H8": {"Vzz_1e21_V_per_m2": 2.9, "asymmetry": 0.06, "isotope": "2H", "quadrupole_coupling_size_MHz": 0.2, "highest_NQR_line_MHz": 0.153}, "H9": {"Vzz_1e21_V_per_m2": 2.84, "asymmetry": 0.01, "isotope": "2H", "quadrupole_coupling_size_MHz": 0.196, "highest_NQR_line_MHz": 0.148}, "H10": {"Vzz_1e21_V_per_m2": 2.78, "asymmetry": 0.06, "isotope": "2H", "quadrupole_coupling_size_MHz": 0.192, "highest_NQR_line_MHz": 0.147}, "H11": {"Vzz_1e21_V_per_m2": 2.8, "asymmetry": 0.02, "isotope": "2H", "quadrupole_coupling_size_MHz": 0.193, "highest_NQR_line_MHz": 0.146}, "H12": {"Vzz_1e21_V_per_m2": 2.85, "asymmetry": 0.05, "isotope": "2H", "quadrupole_coupling_size_MHz": 0.197, "highest_NQR_line_MHz": 0.15}, "H13": {"Vzz_1e21_V_per_m2": 2.82, "asymmetry": 0.05, "isotope": "2H", "quadrupole_coupling_size_MHz": 0.195, "highest_NQR_line_MHz": 0.149}, "H14": {"Vzz_1e21_V_per_m2": 2.81, "asymmetry": 0.03, "isotope": "2H", "quadrupole_coupling_size_MHz": 0.194, "highest_NQR_line_MHz": 0.147}}}, "structure": {"cell": {"a": 8.403, "b": 8.377, "c": 11.642, "alpha": 105.87, "beta": 103.66, "gamma": 94.04}, "sites": [["Mn", "2i", 0.1983, 0.018, 0.4879], ["C", "2i", 0.0126, 0.2161, 0.1613], ["C", "2i", 0.0385, 0.1253, 0.2471], ["C", "2i", 0.1223, 0.3628, 0.188], ["C", "2i", 0.1242, 0.8404, 0.9528], ["C", "2i", 0.144, 0.734, 0.0377], ["C", "2i", 0.2006, 0.6837, 0.5611], ["C", "2i", 0.2328, 0.5673, 0.6246], ["C", "2i", 0.2532, 0.4081, 0.2937], ["C", "2i", 0.2704, 0.3082, 0.3716], ["C", "2i", 0.3487, 0.6158, 0.739], ["C", "2i", 0.3834, 0.8911, 0.7181], ["C", "2i", 0.4227, 0.2718, 0.0117], ["C", "2i", 0.438, 0.165, 0.0965], ["C", "2i", 0.4301, 0.7802, 0.7867], ["N", "2i", 0.0432, 0.1376, 0.6027], ["N", "2i", 0.0822, 0.2433, 0.7016], ["N", "2i", 0.119, 0.3455, 0.7962], ["N", "2i", 0.1629, 0.1704, 0.3504], ["N", "2i", 0.2169, 0.9802, 0.9707], ["N", "2i", 0.2725, 0.8447, 0.608], ["N", "2i", 0.3103, 0.8522, 0.3607], ["N", "2i", 0.3422, 0.0276, 0.0787], ["N", "2i", 0.4124, 0.1956, 0.6047], ["N", "2i", 0.449, 0.8304, 0.3796], ["H", "2i", 0.0458, 0.9872, 0.769], ["H", "2i", 0.0317, 0.7213, 0.0687], ["H", "2i", 0.106, 0.4407, 0.127], ["H", "2i", 0.115, 0.6501, 0.4698], ["H", "2i", 0.1602, 0.6075, 0.9878], ["H", "2i", 0.1709, 0.4394, 0.5841], ["H", "2i", 0.2475, 0.7889, 0.1188], ["H", "2i", 0.3418, 0.5196, 0.316], ["H", "2i", 0.3299, 0.2108, 0.9252], ["H", "2i", 0.3716, 0.3381, 0.4549], ["H", "2i", 0.3858, 0.392, 0.0545], ["H", "2i", 0.376, 0.5247, 0.7886], ["H", "2i", 0.4383, 1.0216, 0.7547], ["H", "2i", 0.4579, 0.7002, 0.0058]], "relaxed_in": "r²SCAN+rVV10", "starting_structure": "a measured one from the Crystallography Open Database"}, "ground_state": {"method": "r²SCAN+rVV10", "program": "dft", "energy_above_hull_meV_per_atom": 278, "magnetic_order": "antiferromagnetic"}, "notes_on_the_results": {"notes": ["By Löwdin's projections, Mn's d orbitals hold 5.24 electrons, and dxy + dx²−y² − (dxz + dyz)/2 − dz² is 0.00, with z along the axis of Vzz. These counts move charge from anions to cations, so they compare only between sites with like neighbours, and to about 0.03 electron. A positive imbalance makes Vzz more positive, but uneven p orbitals, which aren't counted, often outweigh it.", "Where the asymmetry is near 1, Vzz's sign and axis say little.", "The remaining notes are on the crystal's structure and ground state.", "Its volume ends 6% smaller than in the measured structure from which it began. The calculation leaves out thermal and zero-point expansion."]}, "run_times": {"this_property": ["r²SCAN+rVV10 single point with electric field gradients (156 atoms, 36 k-points, spin-polarised): 8.3 min on 16 vCPUs (AMD EPYC).", "r²SCAN+rVV10 single point (156 atoms, 36 k-points, spin-polarised): 13 min on 16 vCPUs (AMD EPYC).", "Together these used 5.6 vCPU-hours."]}}